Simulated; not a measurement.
{"formula": "KSr2OsO5", "space_group": "Immm", "property": "effective masses", "method": {"name": "r²SCAN without spin–orbit coupling or phonons, as the bare bands' conductivity masses, averaged over each edge's carriers at 300 K", "program": "The DFT code and BoltzTraP2 26.3.1", "known_error": "We have no test on magnets or on bands as narrow as its holes', whose masses depend strongly on the functional, and whose real carriers often hop as small polarons."}, "notes": ["A carrier's mass is the harmonic mean over directions.", "The distance to the next band is the least at one k-point, among the states within 0.1 eV of the edge.", "The masses are averaged over magnetic domains.", "Spin–orbit coupling on its heavy atoms can change the masses markedly.", "The moments are held in their order, which a real crystal may have lost at 300 K. Another order, even of nearly the same energy, can halve or double a heavy mass.", "The remaining notes are on the crystal's structure and ground state.", "With spin–orbit coupling a gap in r²SCAN is usually too narrow, so it needn't be nearer the real one than the gap without.", "The magnetic orders were compared without spin–orbit coupling, which is strong on Os, and can change which is lowest.", "r²SCAN can choose the wrong magnetic order, or give one to a crystal that really has none."], "caution": "Some of these results are doubtful; see the notes after them.", "values": {"electron_mass_mₑ": 1.9, "electron_masses_by_direction_mₑ": {"along a": 0.69, "along c": 12, "along b": 32}, "electron_density_of_states_mass_mₑ": 6.6, "effective_density_of_conduction_states_at_300_K_per_cm3": 4.3e+20, "distance_to_the_next_conduction_band_of_its_spin_eV": 0.03, "hole_mass_mₑ": 13, "hole_masses_by_direction_mₑ": {"along b": 8.8, "along a": 14, "along c": 18}, "hole_density_of_states_mass_mₑ": 8.1, "effective_density_of_valence_states_at_300_K_per_cm3": 5.8e+20, "distance_to_the_next_valence_band_of_its_spin_eV": 0.01}, "structure": {"cell": {"a": 3.871, "b": 6.14, "c": 11.485}, "sites": [["K", "2a", 0, 0, 0], ["Sr", "4j", 0.5, 0, 0.2779], ["Os", "2c", 0.5, 0.5, 0], ["O", "2d", 0.5, 0, 0.5], ["O", "8l", 0, 0.2184, 0.3724]], "relaxed_in": "r²SCAN", "starting_structure": "a calculated one from the Alexandria database"}, "ground_state": {"method": "r²SCAN", "program": "dft", "energy_above_hull_meV_per_atom": 0, "magnetic_order": "antiferromagnetic"}, "notes_on_the_results": {"notes": ["The gap of these bands, 1.32 eV, is well under HSE06's, 2.60, so their edges may be other states than the real ones, or have other shapes.", "The magnetic cell is twice as large as the crystal's primitive cell. That folds the bands, so the next band can be the same one, brought from another wavevector.", "The remaining notes are on the crystal's structure and ground state.", "Without a U, the gap in r²SCAN of a compound with moments on an open d shell can be several times too narrow."]}, "run_times": {"this_property": ["r²SCAN single point with band energies, 5 runs (18 atoms, 150 k-points, spin-polarised): from 22 s to 54 s (both of those: bands at 320 k-points) on 16 vCPUs, summing to 3.2 min.", "BoltzTraP2, band interpolation and Boltzmann transport (18 atoms, 12 bands, 587 irreducible k-points): 9 s on 4 vCPUs (AMD EPYC).", "Together these used 52 vCPU-minutes."]}}